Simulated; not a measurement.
{"formula": "Li2WO3(TeO3)", "space_group": "P2_1/c", "property": "the band gap in LAK, TASK, mTASK or HLE17, semilocal stand-ins for a hybrid", "method": {"name": "a meta-GGA made for gaps, starting from the crystal as relaxed in r²SCAN", "program": "VASP 6.6.1", "settings": {"functional": "HLE17"}, "run_in": "HLE17", "in_general": "Each meta-GGA is self-consistent on the ground state's structure and magnetic order, without spin–orbit coupling. Against measured gaps, our mean signed errors for s–p semiconductors and for insulators over 4.5 eV were: TASK +0.1 and −0.5 eV, mTASK +0.4 and +0.5, LAK −0.2 and −2.4, HLE17 −0.3 and −1.7, and r²SCAN −0.6 and −2.5. All were low for oxides with empty d shells, and TASK averaged −0.7 in oxides and fluorides. VASP gives the levels, and our own scripts find the band edges. Any check in GPAW calls Libxc through a wrapper of our own for LAK and HLE17, and makes some of its PAW files afresh.", "caveats": ["HLE17's authors scaled its exchange and correlation empirically, partly to match semiconductors' measured band gaps, and this crystal may have been among those used."]}, "structure": {"cell": {"a": 5.39, "b": 12.977, "c": 8.507, "beta": 124.83}, "sites": [["Li", "4e", 0.0423, 0.0674, 0.2391], ["Li", "4e", 0.262, 0.1449, 0.0192], ["W", "4e", 0.4756, 0.0926, 0.7567], ["Te", "4e", 0.1805, 0.7041, 0.932], ["O", "4e", 0.1582, 0.0564, 0.7629], ["O", "4e", 0.1928, 0.6924, 0.7092], ["O", "4e", 0.2214, 0.2486, 0.6917], ["O", "4e", 0.3058, 0.0211, 0.1622], ["O", "4e", 0.314, 0.0928, 0.5087], ["O", "4e", 0.3299, 0.6569, 0.4678]], "relaxed_in": "r²SCAN", "starting_structure": "a measured one from the Crystallography Open Database"}, "values": {"band_gap_in_HLE17_in_eV": 3.82, "excess_of_the_least_direct_gap_over_the_band_gap_in_HLE17_in_eV": 0}, "notes_on_the_results": {"notes": ["Band gap in HLE17, by VASP, on the structure that r²SCAN gave: 3.82 eV, direct, at Γ.", "Band gap in r²SCAN itself, by our DFT code in the ground state: 4.02 eV, indirect, from Γ to a point near k = (0.02, 0.06, −0.41). Here k is in the reciprocal axes of the conventional cell."]}, "run_times": {"this_calculation": ["VASP, HLE17 ground state and band-edge search (40 atoms, 20 k-points): 37 min on 16 vCPUs (AMD EPYC)."]}}